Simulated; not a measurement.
{"formula": "YGaO3", "space_group": "P6_3/mmc", "property": "effective masses", "method": {"name": "r²SCAN without spin–orbit coupling or phonons, as the bare bands' conductivity masses, averaged over each edge's carriers at 300 K", "program": "The DFT code and BoltzTraP2 26.3.1", "known_error": "In our tests against HSE06 with spin–orbit coupling, r²SCAN's mean masses were 8% off for the electrons of 12 semiconductors and 13% off for the holes of nine, which were mostly too light."}, "notes": ["A carrier's mass is the harmonic mean over directions.", "The distance to the next band is the least at one k-point, among the states within 0.1 eV of the edge.", "The remaining notes are on the crystal's structure and ground state.", "Another structure of this formula, one from the Materials Project in space group P6_3cm, lies 18 meV per atom below the crystal.", "The gap in r²SCAN is typically 20 to 30% too narrow, by our tests."], "caution": "The crystal's structure or ground state is in some doubt; see the notes after the results.", "structure": {"cell": {"a": 3.52, "c": 11.52}, "sites": [["Y", "2a", 0, 0, 0], ["Ga", "2c", "1/3", "2/3", 0.25], ["O", "2b", 0, 0, 0.25], ["O", "4f", "1/3", "2/3", 0.0871]], "relaxed_in": "r²SCAN", "starting_structure": "a calculated one from the Alexandria database"}, "values": {"electron_mass_mₑ": 0.38, "electron_masses_by_direction_mₑ": {"in the ab plane": 0.36, "along c": 0.43}, "electron_density_of_states_mass_mₑ": 0.38, "effective_density_of_conduction_states_at_300_K_per_cm3": 5.8e+18, "conduction_bottom_at": "Γ", "distance_to_the_next_conduction_band_eV": 1.01, "hole_mass_mₑ": 1.4, "hole_masses_by_direction_mₑ": {"in the ab plane": 1.6, "along c": 1.2}, "hole_density_of_states_mass_mₑ": 2.1, "effective_density_of_valence_states_at_300_K_per_cm3": 7.6e+19, "valence_top_at": "K", "distance_to_the_next_valence_band_eV": 0.33}, "ground_state": {"method": "r²SCAN", "program": "dft", "energy_above_hull_meV_per_atom": 56, "magnetic_order": "none"}, "notes_on_the_results": {"notes": ["The remaining notes are on the crystal's structure and ground state.", "Another structure of this formula, one built by analogy in space group Pnma, lies 25 meV per atom below the crystal."]}, "run_times": {"this_property": ["r²SCAN single point with band energies, 3 runs (10 atoms, 98 k-points): from 7 s (bands at 31 k-points) to 8 s (bands at 85 k-points) on 4 vCPUs (AMD EPYC), summing to 23 s.", "r²SCAN single point with band energies, 3 runs (10 atoms, 98 k-points): from 7 s to 12 s (both of those: bands at 320 k-points) on 16 vCPUs (AMD EPYC), summing to 27 s.", "BoltzTraP2, band interpolation and Boltzmann transport (10 atoms, 4 bands, 331 irreducible k-points): 30 s on 4 vCPUs (AMD EPYC).", "Together these used 11 vCPU-minutes."]}}